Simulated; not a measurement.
{"formula": "La2MnTiO6", "space_group": "P2_1/c", "property": "infrared spectrum", "method": {"name": "r²SCAN+U (U = 1.7 eV on Mn and 1.4 eV on Ti), from the harmonic vibrations at Γ and the Born charges, with those charges from Berry phases, and with the electronic permittivity in HSE06", "program": "dft", "known_error": "In our tests of r²SCAN on 200 measured infrared and Raman lines of 41 crystals, half of the frequencies were within 1.6% and nine in ten within 7%, soft ones worst, but no intensity was compared with a measurement; none of those tests was on a magnet."}, "notes": ["In our tests HSE06's electronic permittivity was 5% below the measured one in MnO, and 7 to 25% below PBEsol+U's in four oxides.", "By symmetry, the optical modes are 12Ag + 12Bg, seen in Raman spectra alone; and 17Au + 16Bu, seen in infrared spectra alone.", "Only a few kinds of bond are examined in naming a mode's motion, so it may also stretch others.", "The lines are at their harmonic, transverse frequencies. Stability away from Γ wasn't calculated. Intensities are areas, averaged over directions and for a mole of the formula as it's written. A relative one has the largest as 100, and is null where symmetry forbids the line. Brackets give the direction of the field that is absorbed. Only the main shares of the kinetic energy are given.", "The remaining notes are on the crystal's structure and ground state.", "In our tests on oxides of divalent Mn or Ni, the gap in r²SCAN with a U was mostly too narrow, by up to 1.8 eV.", "r²SCAN+U can choose the wrong magnetic order, or give one to a crystal that really has none."], "caution": "Some of these results are doubtful; see the notes after them.", "structure": {"cell": {"a": 5.606, "b": 5.723, "c": 9.736, "beta": 125.04}, "sites": [["La", "4e", 0.259, 0.0447, 0.7492], ["Mn", "2a", 0, 0, 0], ["Ti", "2d", 0.5, 0, 0.5], ["O", "4e", 0.1718, 0.0281, 0.2621], ["O", "4e", 0.2644, 0.6944, 0.0457], ["O", "4e", 0.3576, 0.2181, 0.0502]], "relaxed_in": "r²SCAN+U (U = 1.7 eV on Mn and 1.4 eV on Ti)", "starting_structure": "a calculated one from the Materials Project"}, "values": {"infrared_active_lines": 33, "strongest_line_cm-1": 355, "its_intensity_km_per_mol": 1250, "total_intensity_km_per_mol": 11953, "highest_polar_longitudinal_frequency_cm-1": 666, "lines": [{"frequency_cm-1": 84, "symmetry": "Au (∥ b)", "relative_intensity": 0, "raman_active": false, "kinetic_energy": "La 89%"}, {"frequency_cm-1": 97, "symmetry": "Ag", "relative_intensity": null, "raman_active": true, "kinetic_energy": "La 94%"}, {"frequency_cm-1": 98, "symmetry": "Au (∥ b)", "relative_intensity": 0, "raman_active": false, "kinetic_energy": "La 82%"}, {"frequency_cm-1": 99, "symmetry": "Bu (⊥ b)", "relative_intensity": 3, "raman_active": false, "kinetic_energy": "La 84%"}, {"frequency_cm-1": 104, "symmetry": "Bg", "relative_intensity": null, "raman_active": true, "kinetic_energy": "La 95%"}, {"frequency_cm-1": 123, "symmetry": "Ag", "relative_intensity": null, "raman_active": true, "kinetic_energy": "La 66%, O 34%"}, {"frequency_cm-1": 129, "symmetry": "Ag", "relative_intensity": null, "raman_active": true, "kinetic_energy": "La 95%"}, {"frequency_cm-1": 143, "symmetry": "Bu (⊥ b)", "relative_intensity": 72, "raman_active": false, "kinetic_energy": "O 61%, La 27%"}, {"frequency_cm-1": 144, "symmetry": "Bg", "relative_intensity": null, "raman_active": true, "kinetic_energy": "La 97%"}, {"frequency_cm-1": 154, "symmetry": "Bu (⊥ b)", "relative_intensity": 30, "raman_active": false, "kinetic_energy": "Mn 43%, O 20%, La 19%"}, {"frequency_cm-1": 155, "symmetry": "Au (∥ b)", "relative_intensity": 0, "raman_active": false, "kinetic_energy": "Mn 45%, O 32%, Ti 16%"}, {"frequency_cm-1": 158, "symmetry": "Bg", "relative_intensity": null, "raman_active": true, "kinetic_energy": "La 80%, O 20%"}, {"frequency_cm-1": 159, "symmetry": "Bu (⊥ b)", "relative_intensity": 42, "raman_active": false, "kinetic_energy": "O 35%, Mn 30%, La 24%"}, {"frequency_cm-1": 163, "symmetry": "Au (∥ b)", "relative_intensity": 62, "raman_active": false, "kinetic_energy": "La 38%, O 32%, Mn 20%"}, {"frequency_cm-1": 169, "symmetry": "Bg", "relative_intensity": null, "raman_active": true, "kinetic_energy": "O 91%"}, {"frequency_cm-1": 178, "symmetry": "Au (∥ b)", "relative_intensity": 13, "raman_active": false, "kinetic_energy": "Mn 66%, Ti 17%, O 15%"}, {"frequency_cm-1": 192, "symmetry": "Ag", "relative_intensity": null, "raman_active": true, "kinetic_energy": "O 62%, La 38%"}, {"frequency_cm-1": 203, "symmetry": "Au (∥ b)", "relative_intensity": 60, "raman_active": false, "kinetic_energy": "O 49%, Mn 35%"}, {"frequency_cm-1": 206, "symmetry": "Bg", "relative_intensity": null, "raman_active": true, "kinetic_energy": "O 97%"}, {"frequency_cm-1": 211, "symmetry": "Bu (⊥ b)", "relative_intensity": 84, "raman_active": false, "kinetic_energy": "Mn 65%, O 32%"}, {"frequency_cm-1": 217, "symmetry": "Au (∥ b)", "relative_intensity": 11, "raman_active": false, "kinetic_energy": "O 56%, Mn 34%"}, {"frequency_cm-1": 223, "symmetry": "Bu (⊥ b)", "relative_intensity": 39, "raman_active": false, "kinetic_energy": "Mn 66%, O 24%"}, {"frequency_cm-1": 234, "symmetry": "Au (∥ b)", "relative_intensity": 33, "raman_active": false, "kinetic_energy": "O 52%, Mn 43%"}, {"frequency_cm-1": 237, "symmetry": "Bu (⊥ b)", "relative_intensity": 26, "raman_active": false, "kinetic_energy": "O 48%, Mn 29%, Ti 18%"}, {"frequency_cm-1": 244, "symmetry": "Ag", "relative_intensity": null, "raman_active": true, "kinetic_energy": "O 96%"}, {"frequency_cm-1": 279, "symmetry": "Au (∥ b)", "relative_intensity": 0, "raman_active": false, "kinetic_energy": "O 74%"}, {"frequency_cm-1": 280, "symmetry": "Bu (⊥ b)", "relative_intensity": 33, "raman_active": false, "kinetic_energy": "O 90%"}, {"frequency_cm-1": 284, "symmetry": "Bg", "relative_intensity": null, "raman_active": true, "kinetic_energy": "O 90%"}, {"frequency_cm-1": 287, "symmetry": "Au (∥ b)", "relative_intensity": 0, "raman_active": false, "kinetic_energy": "O 57%, Ti 33%"}, {"frequency_cm-1": 303, "symmetry": "Bu (⊥ b)", "relative_intensity": 15, "raman_active": false, "kinetic_energy": "O 80%"}, {"frequency_cm-1": 313, "symmetry": "Ag", "relative_intensity": null, "raman_active": true, "kinetic_energy": "O 99%"}, {"frequency_cm-1": 321, "symmetry": "Au (∥ b)", "relative_intensity": 1, "raman_active": false, "kinetic_energy": "O 71%, Ti 20%"}, {"frequency_cm-1": 342, "symmetry": "Bu (⊥ b)", "relative_intensity": 74, "raman_active": false, "kinetic_energy": "Ti 54%, O 36%"}, {"frequency_cm-1": 348, "symmetry": "Ag", "relative_intensity": null, "raman_active": true, "kinetic_energy": "O 99%"}, {"frequency_cm-1": 353, "symmetry": "Au (∥ b)", "relative_intensity": 79, "raman_active": false, "kinetic_energy": "Ti 68%, O 26%"}, {"frequency_cm-1": 355, "symmetry": "Bu (⊥ b)", "relative_intensity": 100, "raman_active": false, "kinetic_energy": "Ti 68%, O 25%"}, {"frequency_cm-1": 366, "symmetry": "Bu (⊥ b)", "relative_intensity": 55, "raman_active": false, "kinetic_energy": "Ti 51%, O 41%"}, {"frequency_cm-1": 372, "symmetry": "Bg", "relative_intensity": null, "raman_active": true, "kinetic_energy": "O 98%"}, {"frequency_cm-1": 408, "symmetry": "Au (∥ b)", "relative_intensity": 19, "raman_active": false, "kinetic_energy": "O 47%, Ti 43%"}, {"frequency_cm-1": 414, "symmetry": "Ag", "relative_intensity": null, "raman_active": true, "kinetic_energy": "O 100%"}, {"frequency_cm-1": 419, "symmetry": "Bg", "relative_intensity": null, "raman_active": true, "kinetic_energy": "O 100%"}, {"frequency_cm-1": 422, "symmetry": "Ag", "relative_intensity": null, "raman_active": true, "kinetic_energy": "O 100%"}, {"frequency_cm-1": 439, "symmetry": "Bg", "relative_intensity": null, "raman_active": true, "kinetic_energy": "O 100%", "motion": "stretches Ti–O"}, {"frequency_cm-1": 442, "symmetry": "Bu (⊥ b)", "relative_intensity": 0, "raman_active": false, "kinetic_energy": "O 76%, Ti 19%"}, {"frequency_cm-1": 443, "symmetry": "Ag", "relative_intensity": null, "raman_active": true, "kinetic_energy": "O 100%", "motion": "stretches Ti–O"}, {"frequency_cm-1": 448, "symmetry": "Au (∥ b)", "relative_intensity": 4, "raman_active": false, "kinetic_energy": "O 97%"}, {"frequency_cm-1": 453, "symmetry": "Ag", "relative_intensity": null, "raman_active": true, "kinetic_energy": "O 100%", "motion": "stretches Ti–O"}, {"frequency_cm-1": 465, "symmetry": "Bu (⊥ b)", "relative_intensity": 0, "raman_active": false, "kinetic_energy": "O 98%", "motion": "stretches Ti–O"}, {"frequency_cm-1": 477, "symmetry": "Au (∥ b)", "relative_intensity": 24, "raman_active": false, "kinetic_energy": "O 96%", "motion": "stretches Ti–O"}, {"frequency_cm-1": 488, "symmetry": "Au (∥ b)", "relative_intensity": 10, "raman_active": false, "kinetic_energy": "O 94%", "motion": "stretches Ti–O"}, {"frequency_cm-1": 491, "symmetry": "Bu (⊥ b)", "relative_intensity": 39, "raman_active": false, "kinetic_energy": "O 96%", "motion": "stretches Ti–O"}, {"frequency_cm-1": 501, "symmetry": "Bg", "relative_intensity": null, "raman_active": true, "kinetic_energy": "O 100%"}, {"frequency_cm-1": 511, "symmetry": "Bu (⊥ b)", "relative_intensity": 26, "raman_active": false, "kinetic_energy": "O 95%", "motion": "stretches Ti–O"}, {"frequency_cm-1": 540, "symmetry": "Au (∥ b)", "relative_intensity": 0, "raman_active": false, "kinetic_energy": "O 71%, Ti 27%", "motion": "stretches Ti–O"}, {"frequency_cm-1": 588, "symmetry": "Bg", "relative_intensity": null, "raman_active": true, "kinetic_energy": "O 98%", "motion": "stretches Ti–O"}, {"frequency_cm-1": 661, "symmetry": "Bg", "relative_intensity": null, "raman_active": true, "kinetic_energy": "O 99%", "motion": "stretches Ti–O"}, {"frequency_cm-1": 672, "symmetry": "Ag", "relative_intensity": null, "raman_active": true, "kinetic_energy": "O 100%", "motion": "stretches Ti–O"}]}, "ground_state": {"method": "r²SCAN+U", "program": "dft", "energy_above_hull_meV_per_atom": 0, "magnetic_order": "antiferromagnetic"}, "notes_on_the_results": {"notes": ["The second strongest line, at 211 cm⁻¹, is 84% as strong as the strongest, so a small error could make them change places.", "The Born charges, as means over directions and each element's atoms, are 4.27 for La, 2.61 for Mn, 5.52 for Ti and −2.78 for O. A line's dipole needn't follow from the mean Born charges, since their principal values run from −3.82 to −2.01 for O."]}, "run_times": {"this_property": ["r²SCAN+U finite-difference Γ-point phonons with their ground state (40 atoms, 32 k-points, spin-polarised): 22 min on 16 vCPUs (AMD EPYC).", "r²SCAN+U single point with Berry-phase polarisation, 31 runs (40 atoms, 45 k-points, spin-polarised): 37 s to 1.8 min each on 16 vCPUs, summing to 37 min.", "HSE06 single point (40 atoms, 12 k-points, spin-polarised): 60 s on 16 vCPUs (AMD EPYC).", "HSE06 DFPT permittivity and Born charges with their ground state (40 atoms, 12 k-points, spin-polarised): 27 min on 32 vCPUs (AMD EPYC).", "Together these used 30 vCPU-hours."]}}